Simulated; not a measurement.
{"formula": "Ni2NbSn", "space_group": "Fm-3m", "property": "sound speeds, the Debye temperature, and rough estimates of the thermal conductivity", "method": {"name": "Christoffel's equation for sound, starting from the crystal as relaxed in PBE+D3", "program": "dft", "run_in": "PBE+D3", "by_quantity": ["Debye temperature, longitudinal speed of sound, transverse speed of sound: PBE+D3, from the elastic constants"], "in_general": "The elastic constants, from strained cells in the ground state's own method, give the speeds and the Debye temperature. Cahill's model gives the conductivity of a glass, and Slack's formula a rough one for the crystal, with no scattering calculated and the anharmonicity guessed from Poisson's ratio. In our test on 51 measured crystals, with r²SCAN's elastic constants, Slack's was typically off by a factor of 2.6, either way. The ground state's own program gives the stresses. Our own scripts fit the elastic constants to them, and apply the published formulas."}, "values": {"longitudinal_sound_speed_of_a_polycrystal_in_km/s": 5.07, "shear_sound_speed_of_a_polycrystal_in_km/s": 2.11, "Debye_mean_of_the_sound_speeds_in_km/s": 2.28, "highest_sound_speed_in_any_direction_in_km/s": 5.63, "lowest_sound_speed_in_any_direction_in_km/s": 1.21, "acoustic_impedance_of_a_polycrystal_in_MRayl": 48.1, "Debye_temperature_from_the_elastic_constants_in_K": 280, "least_lattice_thermal_conductivity_at_300_K_by_Cahill's_model_in_W/(m_K)": 0.79, "lattice_thermal_conductivity_at_300_K_by_Slack's_formula_in_W/(m_K)": null}, "structure": {"cell": {"a": 6.129}, "sites": [["Ni", "8c", 0.25, 0.25, 0.25], ["Nb", "4a", 0, 0, 0], ["Sn", "4b", 0.5, 0.5, 0.5]], "relaxed_in": "PBE+D3", "starting_structure": "a measured one from the Crystallography Open Database"}, "notes_on_the_results": {"notes": ["Sound, from the elastic constants by the DFT code's PBE+D3: in a polycrystal 5.07 km/s lengthwise and 2.11 in shear, from a bulk modulus of 187 GPa, a shear modulus of 42.4 GPa and a density of 9.49 g/cm³. Its acoustic impedance is 48.1 MRayl.", "The three waves' speeds in km/s are 4.66, 3.00 and 3.00 along a. Over all directions they range from 1.21 to 5.63.", "Debye temperature: 280 K, from a mean speed of 2.28 km/s, which is over the single crystal's directions and weights the slowest waves most.", "Cahill's model gives 0.79 W/(m K) at 300 K for the conductivity that its lattice would have as a glass, which is roughly the least that it could have.", "In PBE+D3 it is a metal, whose electrons carry and scatter heat, so Slack's estimate is left out."]}, "run_times": {"this_calculation": ["PBE+D3 relaxation in a fixed cell for the elastic constants, 2 runs (4 atoms, 17×17×17 k-mesh, 3 steps): 13 s each on 16 vCPUs (AMD EPYC)."]}}